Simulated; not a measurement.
{"formula": "Zr3CuAl3Ge2", "space_group": "P-62m", "property": "plasma frequency and Fermi velocity", "method": {"name": "r²SCAN", "program": "The DFT code and BoltzTraP2 26.3.1", "known_error": "In our tests on 28 metals, its plasma frequencies missed the measured ones by 13% in the median and were mostly too high, most of all in the magnets Fe and FeSn, at 1.7 and 2.6 times the measured."}, "notes": ["BoltzTraP2 interpolated the bands from 720 irreducible k-points. The sums over the Fermi surface are at 300 K, without spin–orbit coupling. The plasma frequency is Drude's, unscreened. All electrons are taken to have one mean free path λ, which isn't calculated. Correlations that make electrons heavier are left out."], "caution": "Some of these results are doubtful; see the notes after them.", "values": {"plasma_frequency_eV": 1.28, "rms_fermi_velocity_1e5_m_per_s": 2.59, "resistivity_times_mean_free_path_1e-16_ohm_m2": 85.0, "lowest_plasma_frequency_eV": 1.17, "highest_plasma_frequency_eV": 1.33, "resistivity_times_mean_free_path_along_best_axis_1e-16_ohm_m2": 78.7, "resistivity_times_mean_free_path_along_worst_axis_1e-16_ohm_m2": 101}, "structure": {"cell": {"a": 6.803, "c": 3.825}, "sites": [["Zr", "3f", 0.3901, 0, 0], ["Cu", "1a", 0, 0, 0], ["Al", "3g", 0.7578, 0, 0.5], ["Ge", "2d", "1/3", "2/3", 0.5]], "relaxed_in": "r²SCAN", "starting_structure": "a calculated one from the Alexandria database"}, "ground_state": {"method": "r²SCAN", "program": "dft", "energy_above_hull_meV_per_atom": 13, "magnetic_order": "none"}, "notes_on_the_results": {"notes": ["The plasma frequency is 1.33 eV in the ab plane and 1.17 along c, with a root mean square of 1.28. On their own k-mesh, these sums have 0.16 states per eV and atom at the Fermi level.", "The resistivity times λ is 78.7 × 10⁻¹⁶ Ω m² in the ab plane and 101 along c, with a harmonic mean of 85.0.", "In this method it has few carriers, whose number rests on a slight overlap of the bands, so these figures are only rough."]}, "run_times": {"this_property": ["r²SCAN single point with band energies, 2 runs (9 atoms, 360 k-points): 14 s (bands at 56 k-points) and 20 s (bands at 126 k-points) on 4 vCPUs (AMD EPYC).", "r²SCAN single point with band energies, 5 runs (9 atoms, 360 k-points): from 10 s (bands at 312 k-points) to 19 s (bands at 320 k-points) on 16 vCPUs (AMD EPYC), summing to 68 s.", "BoltzTraP2, band interpolation and Boltzmann transport, 4 runs (9 atoms): from 2 s (5 bands, 56 irreducible k-points) to 6 s (6 bands, 720 irreducible k-points) on 4 vCPUs (Intel Xeon), summing to 14 s.", "Together these used 21 vCPU-minutes."]}}